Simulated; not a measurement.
{"formula": "Fe2O3", "space_group": "R-3c", "property": "core-level shift in X-ray photoemission", "of": {"line": "Fe 2p", "reference": "LaFePO, in space group 129"}, "method": {"name": "r²SCAN without a U or spin–orbit coupling, with a core electron taken out of one atom in a supercell of 80 atoms, and the valence electrons relaxed (ΔSCF). Our own script subtracts the reference crystal's result", "program": "VASP 6.6.1, with our DFT code and pydefect 0.10.1 for a charged supercell's images", "known_error": "Our only tests on magnets were ten lines of Fe, Co, Ni, NiO, Co₃Sn₂S₂, CuBi₂O₄ and VN (to which r²SCAN gives moments), of which divalent Cu's lay 1.5 eV below the measured one, and the others from 0.7 below to 0.4 above, while in ionic oxides without moments most lines were about 1 eV too high."}, "notes": ["The hole leaves the supercell charged. The screening part includes a correction of +0.25 eV for its periodic images, with the electrons' permittivity of 8.1 to 9.3 that our DFT code gives in PBEsol+U.", "Counted from the valence band's top, as the known error's measurements of such crystals are too, a shift tells as much of that top as of the atom's charge. Counted from the Fermi level, as most spectra are, the line would lie higher by up to that top's real distance from the conduction band. The top is r²SCAN's, whose error differs between kinds of state, so a small shift between two crystals with unlike tops may be the functional's.", "A positive shift is a higher binding energy than the reference's. The initial-state part is from the level's depth in the ground state, and the screening part is positive where the hole is screened less well than in the reference. Satellites, vibrations and surfaces are left out.", "The level's depth is from the crystal's own cell, and the screening part from two runs of the supercell with the same settings, with the hole and without. There the hole's atom is a species of its own, and the others may have softer PAW files.", "The reference was calculated at its structure as relaxed in r²SCAN.", "The remaining notes are on the crystal's structure and ground state.", "In our tests on oxides, the gap in r²SCAN with a U missed measured ones by 0.5 eV on average, and was about as often too wide as too narrow.", "r²SCAN+U can choose the wrong magnetic order, or give one to a crystal that really has none."], "values": {"binding_energy_from_the_valence_band_top_eV": 708.96, "binding_energy_shift_eV": 2.16, "initial_state_part_eV": 1.2, "screening_part_eV": 0.96, "counted_from": "the valence band's top", "reference_counted_from": "the Fermi level"}, "structure": {"cell": {"a": 5.048, "c": 13.785}, "sites": [["Fe", "12c", 0, 0, 0.145], ["O", "18e", 0.3055, 0, 0.25]], "relaxed_in": "r²SCAN+U (U = 2.5 eV on Fe)", "starting_structure": "a measured one from the Crystallography Open Database"}, "ground_state": {"method": "r²SCAN+U", "program": "our DFT code", "energy_above_hull_meV_per_atom": 0, "magnetic_order": "antiferromagnetic"}, "notes_on_the_results": {"notes": ["The spins were started in the crystal's antiferromagnetic order, but without its U. The reference, LaFePO, is calculated with no moments allowed, so any shift includes what the moments themselves do. The calculated moment on Fe, if it is real, would split the line into a multiplet. That is left out, since the level is averaged over both spins, so a spectrum's tallest peak may lie elsewhere. The hole changes its atom's valence moment from 3.7 to 2.8 μB. A real line then has satellites, and this is the energy of its best screened part."]}, "run_times": {"this_property": ["Our DFT code, PBEsol+U DFPT permittivity and Born charges with their ground state (10 atoms, 6×6×6 k-mesh, 6×6×6 k-mesh for the field's response in a reduced basis, spin-polarised): 2.4 min on 16 vCPUs (AMD EPYC).", "pydefect, image-charge correction: 3 s on 4 vCPUs (AMD EPYC).", "Its runs, timed or not, include those on its reference."]}}